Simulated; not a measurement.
{"formula": "TiF3", "space_group": "Cmmm", "property": "phonon spectrum", "method": {"name": "harmonic phonons by finite displacements in r²SCAN+U", "program": "The DFT code for the forces and phonopy 4.13 for the interpolation, with our own scripts for the force constants and sums", "known_error": "Our tests against measurement had no spectrum whose electrons changed their state."}, "notes": ["Those differ slightly, which adds to the error of any difference between the runs, and can by itself fail a check.", "Wavevectors q are in the reciprocal axes of the conventional cell.", "The remaining notes are on the crystal's structure and ground state.", "In our tests on five chlorides and bromides, the gap in r²SCAN with a U was up to 1.5 eV too narrow. We have tested no fluoride, whose gap may be several eV too narrow.", "r²SCAN+U can choose the wrong magnetic order, or give one to a crystal that really has none.", "A U can give moments to a compound with one d electron that really has none, as it does the metal SrVO₃, and VO₂, whose ions really pair.", "With a U, an order of the d orbitals can distort a crystal far more than it really does."], "caution": "Some of these results are doubtful; see the notes after them.", "structure": {"cell": {"a": 5.422, "b": 5.707, "c": 3.971}, "sites": [["Ti", "2a", 0, 0, 0], ["F", "2d", 0, 0, 0.5], ["F", "4e", 0.25, 0.25, 0]], "relaxed_in": "r²SCAN+U (U = 1.4 eV on Ti)", "starting_structure": "a calculated one from the Materials Project"}, "values": {"has_imaginary_modes": null, "highest_frequency_cm-1": null, "mean_frequency_cm-1": null, "zero_point_energy_meV_per_atom": null, "vibrational_entropy_J_per_K_mol_atoms": null, "isochoric_heat_capacity_J_per_K_mol_atoms": null}, "ground_state": {"method": "r²SCAN+U", "program": "dft", "energy_above_hull_meV_per_atom": 19, "magnetic_order": "antiferromagnetic"}, "notes_on_the_results": {"notes": ["The spectrum isn't settled, since shifts of the atoms by about 0.003 Å changed the energy or the moments by more than harmonic forces allow.", "So the following numbers, which the forces give all the same, don't count as values. They may be far off, and show neither that the crystal is stable nor that it would distort. They were found by frozen waves at 8 distinct wavevectors, interpolated by phonopy from a superlattice that is at least 10 Å across. The lowest mode is 1388i cm⁻¹ at q = (1, 0, 1/2).", "At Γ the optical modes are at 126, 148, 173, 224, 234, 247, 473, 504 and 511 cm⁻¹. That is without the field of a longitudinal wave, with which the highest is 699 cm⁻¹. The whole spectrum's top is 819 cm⁻¹.", "On the zone's boundary, where a wave doubles the cell, the lowest mode at each point is 1388i cm⁻¹ at q = (1, 0, 1/2), 1308i cm⁻¹ at q = (1, 0, 0), 49i cm⁻¹ at q = (1/2, 1/2, 1/2), 63 cm⁻¹ at q = (0, 0, 1/2) and 67 cm⁻¹ at q = (1/2, 1/2, 0).", "With every imaginary mode, which is 15.5% of all, taken as a real one of the same size, the sums over the zone give a mean frequency of 320 cm⁻¹, a zero-point energy of 59.6 meV per atom, and at 298 K an entropy of 22.7 and a heat capacity of 20.0 J/(K·mol of atoms).", "The remaining notes are on the crystal's structure and ground state.", "The crystal's relaxation began in space group Pm-3m with 4 atoms in the primitive cell, and didn't keep that symmetry.", "The crystal lies 19 meV per atom above another structure of this formula, one from the Materials Project in space group C2/c."]}, "run_times": {"this_property": ["r²SCAN+U single point (8 atoms, 6×6×6 k-mesh, spin-polarised): 13 s on 4 vCPUs (AMD EPYC).", "r²SCAN+U single point, 36 runs (spin-polarised): from 9 s to 3.9 min (both of those: 8 atoms, 6×6×6 k-mesh) on 16 vCPUs (AMD EPYC), summing to 23 min.", "r²SCAN+U single point (8 atoms, 6×6×6 k-mesh, spin-polarised): 5.2 min on 16 vCPUs (AMD EPYC).", "PBEsol+U single point, 4 runs (8 atoms, spin-polarised): from 5 s (48 k-points, light settings) to 10 s (72 k-points) on 4 vCPUs (AMD EPYC), summing to 30 s.", "PBEsol+U search for the lowest filling of the orbitals, 2 runs (8 atoms, 3×3×3 k-mesh, spin-polarised, light settings): 2 to 14 s each on 4 vCPUs (AMD EPYC).", "PBEsol+U relaxation (8 atoms, 72 k-points, spin-polarised, 6 steps): 11 s on 4 vCPUs (AMD EPYC).", "PBEsol+U relaxation (8 atoms, 300 k-points, spin-polarised, 2 steps): 8 s on 16 vCPUs (AMD EPYC).", "PBEsol+U single point with band energies, 2 runs (8 atoms, 300 k-points, spin-polarised): 11 s (bands at 8 k-points) and 17 s (bands at 95 k-points) on 4 vCPUs (AMD EPYC).", "PBEsol+U DFPT permittivity and Born charges with their ground state (8 atoms, 5×5×5 k-mesh, 6×6×6 k-mesh for the field's response in a reduced basis, 640-point k-mesh for the sum of the electric susceptibility, spin-polarised): 74 s on 16 vCPUs (AMD EPYC).", "phonopy, phonon spectrum and thermal properties from given force constants (4 atoms): 3 s on 4 vCPUs (AMD EPYC).", "Together these used 7.9 vCPU-hours."]}}